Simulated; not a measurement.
{"formula": "ZnSnP2", "space_group": "I-42d", "property": "barrier to an ion's migration", "of": {"ion": "P", "charge": -3, "mechanism": "vacancy", "path": "the easiest"}, "method": {"name": "r²SCAN in a supercell, on paths from nudged elastic bands in the learned potential PET-MAD", "program": "The DFT code, with UPET 0.3.1 and ASE 3.30 for the paths", "known_error": "Ions with a charge of over 2, whose supercells err more, weren't tested against measurements, but plain r²SCAN missed 15 measured barriers of other vacancies by 0.12 eV on average."}, "notes": ["The values leave out spin–orbit coupling.", "The remaining notes are on the crystal's structure and ground state.", "The gap in r²SCAN is typically 20 to 30% too narrow, by our tests."], "caution": "Some of these results are doubtful; see the notes after them.", "structure": {"cell": {"a": 5.651, "c": 11.324}, "sites": [["Zn", "4a", 0, 0, 0], ["Sn", "4b", 0, 0, 0.5], ["P", "8d", 0.2283, 0.25, 0.125]], "relaxed_in": "r²SCAN", "starting_structure": "a calculated one from the Materials Project"}, "values": {"barrier_eV": null}, "ground_state": {"method": "r²SCAN", "program": "dft", "energy_above_hull_meV_per_atom": 0, "magnetic_order": "none"}, "notes_on_the_results": {"notes": ["No barrier is given, since with the charge of P as a simple ion, the vacancy's supercell has no gap left, so either that isn't its charge or the supercell is too small.", "The search ran in the learned potential PET-MAD, in a supercell of 64 atoms that repeats every 11.3 Å, with the crystal's lattice held. The vacancy is made by removing P³⁻, against a uniform background charge. A real vacancy may take a lower charge than that.", "Energies are counted from the vacancy's lowest form, and the potential's values, with the same correction for the cell's size, are in brackets. Those come from structures that the potential relaxed and DFT didn't. The hop calculated in r²SCAN is one of 4.09 Å along ⟨201⟩, with its saddle at 1.89 eV (2.11).", "The potential's own energies, on structures that it relaxed and DFT didn't, give 2.11 eV. Taken as they stand, DFT's give a path in all three directions at 1.89 eV, which includes −0.07 eV for the cell's size, from structures that the potential relaxed and DFT didn't. That figure fails a check, so it may be far off, and doesn't count as a value.", "In the supercell the potential has 2.18 eV for the saddle that limits its own easiest path, and on the same structures, with no atom moved, a second potential, PET-OMat, has 2.09 eV."]}, "run_times": {"this_property": ["The learned potential PET-MAD, relaxations and nudged elastic bands for a vacancy's hops (63 atoms, at least 4 paths, minima and saddles relaxed again with 319 atoms): 8.0 min on 16 vCPUs (Intel Xeon).", "The learned potential PET-MAD, finite-difference Hessian to precondition DFT's steps, 2 runs (63 atoms): 41 to 42 s each on 4 vCPUs (Intel Xeon).", "r²SCAN single point, 9 runs (63 atoms, 1 k-point, charged cell): 44 to 60 s each on 4 vCPUs (AMD EPYC), summing to 7.8 min.", "Together these used 2.8 vCPU-hours."]}}